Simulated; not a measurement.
{"formula": "Li2GeO3", "space_group": "Cmc2_1", "property": "the electronic and static permittivities, Born charges and optical vibrations at Γ", "method": {"name": "the dielectric response, starting from the crystal as relaxed in HSE06+D3", "program": "our DFT code", "run_in": "HSE06+D3", "as_run": ["Our DFT code calculated the response to a field and the vibrations at Γ by perturbation theory in HSE06+D3, for the relaxed crystal. The force constants come from a coarser k-mesh than usual, and are corrected by the change that r²SCAN shows between the two."], "by_quantity": ["birefringence: HSE06+D3, of the electrons alone, at long wavelengths; in size", "refractive index: HSE06+D3, of the electrons alone, at long wavelengths"], "in_general": "Perturbation theory gives the electronic permittivity and, except in most magnets, the Born charges. Where it can't take the ground state's functional, another stands in. Harmonic vibrations give the ions' part. Against measurements, r²SCAN's electronic permittivity was typically 5% off (HSE06's 2%), at worst 31% high or 66% low, and the top frequency 3%. Across 120 crystals, r²SCAN's static permittivity was typically 4% off below 20, and 21% above. Our DFT code gives the electrons' response and force constants. A repeat uses VASP. Our own scripts take slopes where runs give only forces or Berry phases, impose symmetry and sum rules, find the modes, and apply Gonze and Lee's formulas."}, "notes": ["Our DFT code calculated the response to a field and the vibrations at Γ by perturbation theory in HSE06+D3, for the relaxed crystal. The force constants come from a coarser k-mesh than usual, and are corrected by the change that r²SCAN shows between the two."], "values": {"electronic_permittivity": 2.79, "static_permittivity": 6.2, "refractive_index": 1.67, "birefringence": 0.031, "lowest_optical_vibration_at_Γ_in_cm⁻¹": 158, "highest_vibration_at_Γ_without_the_longitudinal_shift_in_cm⁻¹": 836, "highest_vibration_at_Γ_with_the_longitudinal_shift_in_cm⁻¹": 933}, "structure": {"cell": {"a": 9.475, "b": 5.378, "c": 4.79}, "sites": [["Li", "8b", 0.1759, 0.1589, 0], ["Ge", "4a", 0, 0.3194, 0.4928], ["O", "4a", 0, 0.3636, 0.8662], ["O", "8b", 0.1542, 0.1796, 0.3973]], "relaxed_in": "HSE06+D3", "starting_structure": "a measured one from the Crystallography Open Database"}, "notes_on_the_results": {"notes": ["Electronic permittivity ε∞, with the ions held: 2.76 along a, 2.75 along b and 2.86 along c, with a mean of 2.79. Well below the gap and above the vibrations, the mean gives a refractive index of 1.670, and the birefringence is 0.031.", "Born charges in e, as means over directions: Li +1.03, Ge +3.09 (principal values +2.81, +3.06 and +3.39), O1 −1.85 (principal values −2.73, −1.60 and −1.21), O2 −1.65 (principal values −2.00, −1.49 and −1.46). For a shift and a field along c they are +1.02, +3.38, −2.40 and −1.51.", "Static permittivity, with the ions free and the cell held: 5.51 along a, 5.79 along b and 7.24 along c, with a mean of 6.18. Of the 3.39 that the ions add to the mean, 0.53 comes from the vibration at 362 cm⁻¹ (kinetic energy 72% Li, 16% O and 12% Ge), 0.36 from that at 462 cm⁻¹ (75% Li and 24% O) and 0.31 from that at 388 cm⁻¹ (68% Li and 32% O). The lowest vibration that adds 0.1 or more is at 274 cm⁻¹ (40% O, 34% Ge and 26% Li), and adds 0.11. The polar vibrations' mean frequency, weighted by what each adds and taken over inverse squares, is 430 cm⁻¹.", "Optical vibrations at Γ, without the longitudinal shift, run from 158 to 836 cm⁻¹, and number 33. The lowest one's kinetic energy is 63% Ge and 31% O, and the highest one's 92% O. With the field that a long polar wave brings, the highest frequency in any direction is 933 cm⁻¹, and that vibration's kinetic energy is 74% O and 19% Ge."]}, "run_times": {"this_calculation": ["Our DFT code, HSE06+D3 DFPT Γ-point phonons with their ground state (12 atoms, 36 k-points): 6.4 min on 16 vCPUs (Intel Xeon).", "Our DFT code, r²SCAN DFPT Γ-point phonons with their ground state (12 atoms, 36 k-points): 3.5 min on 4 vCPUs (AMD EPYC).", "Our DFT code, r²SCAN DFPT Γ-point phonons with their ground state (12 atoms, 96 k-points): 53 s on 16 vCPUs (AMD EPYC).", "Our DFT code, HSE06 single point (12 atoms, 3×3×3 k-mesh): 11 s on 16 vCPUs (Intel Xeon).", "Our DFT code, HSE06 DFPT permittivity and Born charges with their ground state (12 atoms, 3×3×3 k-mesh, 4×4×4 k-mesh for the field's response in a reduced basis, 3×3×3 k-mesh for the exact exchange in that response): 5.4 min on 16 vCPUs (AMD EPYC).", "Together these used 3.6 vCPU-hours."]}}